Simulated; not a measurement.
{"formula": "Y2Cu3ZnGa4", "space_group": "P-4m2", "property": "Bader charges", "method": {"name": "r²SCAN, with Bader's analysis of the density", "program": "our DFT code", "known_error": "In our tests on over 100 crystals, our DFT code's and VASP's mean charges of an element differed by 0.01 e in the median, and by about 0.3 e at most, in perchlorates, where our DFT code's match a calculation with all the electrons."}, "notes": ["Sites are numbered by element in the order of the structure's list, and are given only where an element's atoms differ by 0.05 e or more.", "A Bader charge is not an oxidation state: in a salt it's usually smaller, and in an alloy it also counts how the atoms share the space.", "Our own script averages the atoms' charges, and gives any maximum of the density on a bond between two like atoms of a non-metal or metalloid to those atoms.", "Electrons between the atoms, as in an electride, count as an atom's unless the density has a maximum there."], "structure": {"cell": {"a": 4.086, "c": 10.2}, "sites": [["Y", "2g", 0, 0.5, 0.2513], ["Cu", "1a", 0, 0, 0], ["Cu", "2g", 0, 0.5, 0.6313], ["Zn", "1b", 0.5, 0.5, 0], ["Ga", "1c", 0.5, 0.5, 0.5], ["Ga", "1d", 0, 0, 0.5], ["Ga", "2g", 0, 0.5, 0.8618]], "relaxed_in": "r²SCAN", "starting_structure": "a calculated one from the Alexandria database"}, "values": {"mean_charges_e": {"Y": 1.72, "Cu": -0.64, "Zn": -0.2, "Ga": -0.32}, "charges_of_unlike_sites_e": {"Cu1": -0.44, "Cu2": -0.74, "Ga1": -0.15, "Ga2": -0.15, "Ga3": -0.5}, "mean_basin_volumes_Å3": {"Y": 16.0, "Cu": 16.7, "Zn": 16.2, "Ga": 18.0}}, "ground_state": {"method": "r²SCAN", "program": "our DFT code", "energy_above_hull_meV_per_atom": 0, "magnetic_order": "none"}, "run_times": {"this_property": ["Our DFT code, r²SCAN single point with Bader charges (10 atoms, 576 k-points): 55 s on 4 vCPUs (AMD EPYC)."]}}